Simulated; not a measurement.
{"formula": "Sb2S3", "space_group": "Pnma", "property": "a structure, formation energy and energy above competing phases from up to four learned potentials", "method": {"name": "a look by learned potentials, starting from the crystal as relaxed in r²SCAN+rVV10", "program": "UPET 0.3.1; MACE 0.3.16; ASE 3.30", "run_in": "the learned potential PET-MAD", "as_run": ["Learned potentials relaxed the crystal again, with its symmetry kept, so the structure and all values here come from their relaxations and not from DFT's. They give no moments and no gap. This is PET-MAD's structure."], "in_general": "Up to four learned potentials, and not DFT, relax the crystal, its elements and its likeliest competing phases: PET-MAD 1.6 and PET-OMATPES, which learned r²SCAN, and PET-OMat and MACE-MPA-0, which learned PBE. The first that suits it gives the values. None has dispersion or tells magnetic orders apart. For nine in ten dense, nonmagnetic crystals, volume was within 1% of r²SCAN's, and energy above competing phases within 25 meV per atom. ASE relaxes each structure, and our own scripts compare their energies. A gas is taken as a solid, with a fixed correction to r²SCAN's gas in the potentials that learned that functional.", "caveats": ["This crystal's bonds form no network in three dimensions. If its parts are held together only weakly, the volume can be far off, since the energy then changes little with the gaps between them and no potential has dispersion."]}, "notes": ["potential | learned from | space group | volume (Å³ per atom) | formation energy (eV per atom) | height above the lowest mixture (meV per atom) | height above the formula's lowest other listed structure (meV per atom)", "This crystal's bonds form no network in three dimensions. If its parts are held together only weakly, the volume can be far off, since the energy then changes little with the gaps between them and no potential has dispersion.", "Fixed settings of the potentials' relaxations of a crystal and its competing phases, unless a run says otherwise: BFGS moves the atoms and the cell together, in steps of up to 0.15 Å, until the forces are under 0.003 eV/Å or ten energies in a row lie within 0.04 meV per atom. It stops after 300 steps, or fewer in a cell of over 20 atoms, and has then settled only if its energy moved by under 2 meV per atom in the last fifth of those steps."], "values": {"volume_in_a_learned_potential_at_its_own_relaxed_structure_in_Å³_per_atom": 26.05, "formation_energy_in_a_learned_potential_at_its_own_relaxed_structures_in_eV_per_atom": -0.291, "energy_above_competing_phases_in_a_learned_potential_at_its_own_relaxed_structures_in_meV_per_atom": -61}, "structure": {"cell": {"a": 11.479, "b": 3.842, "c": 11.214}, "sites": [["Sb", "4c", 0.0289, 0.25, 0.1732], ["Sb", "4c", 0.3526, 0.25, 0.965], ["S", "4c", 0.0496, 0.25, 0.6223], ["S", "4c", 0.2046, 0.25, 0.3091], ["S", "4c", 0.376, 0.25, 0.5608]], "relaxed_in": "r²SCAN+rVV10", "starting_structure": "a measured one from the Crystallography Open Database"}, "notes_on_the_results": {"notes": ["Learned potentials relaxed the crystal again, with its symmetry kept, so the structure and all values here come from their relaxations and not from DFT's. They give no moments and no gap. This is PET-MAD's structure.", "Relaxed Sb₂S₃: space group Pnma, 20 atoms in the primitive cell, 26.05 Å³ per atom, 4.33 g/cm³", "{\"group\": \"Pnma\", \"cell\": {\"a\": 11.887, \"b\": 3.857, \"c\": 11.366}, \"sites\": [[\"Sb\", \"4c\", 0.0347, 0.25, 0.1747], [\"Sb\", \"4c\", 0.3579, 0.25, 0.9671], [\"S\", \"4c\", 0.047, 0.25, 0.6209], [\"S\", \"4c\", 0.1998, 0.25, 0.3135], [\"S\", \"4c\", 0.3757, 0.25, 0.5631]]}", "Neighbours: Sb1 has 6 S (3 at 2.52 to 2.54 and 3 at 3.17 to 3.30 Å) [SbS₃ trigonal pyramid]. Sb2 has 5 S (1 at 2.46, 2 at 2.69 and 2 at 2.84 Å). S1 has 5 Sb (1 at 2.46, 2 at 2.84 and 2 at 3.17 Å). S2 has 3 Sb (1 at 2.52 and 2 at 2.69 Å). S3 has 3 Sb (2 at 2.54 and 1 at 3.30 Å, the nearest two 99° apart). The shortest Sb–Sb distance is 3.86 Å.", "The strongest bonds, judged by their lengths, form chains, and the shortest contact between those is Sb–S at 3.30 Å.", "PET-MAD | r²SCAN | Pnma | 26.05 | −0.291 | −61 | −18", "PET-OMATPES | r²SCAN | Pnma | 25.77 | −0.299 | −60 | −21", "PET-OMat | PBE | Pnma | 26.28 | −0.246 | −62 | −33", "MACE-MPA-0 | PBE | Pnma | 27.36 | −0.257 | −77 | −30", "Each potential's energies are on its own scale. It relaxed the elements too, and the listed phases that were likeliest to compete: 6 compounds of other formulas and 2 other structures of this formula. In PET-MAD the energy above these competing phases is −61 meV per atom, which is the height above the mixture.", "In PET-MAD, PET-OMATPES and PET-OMat, the lowest mixture is 60% Sb₄S₅ (structure by analogy, space group P2_1/m) and 40% SbS₂ (structure by analogy, space group C2/m), by atoms. In MACE-MPA-0, it is 60% Sb₄S₅ (structure by analogy, space group P2_1/m) and 40% SbS₂ (structure by analogy, space group P2_1), by atoms. In PET-MAD, PET-OMATPES and PET-OMat, the formula's lowest other listed structure is Sb₂S₃ (structure by analogy, space group P-1). In MACE-MPA-0, it is Sb₂S₃ (structure by analogy, space group C2/m).", "Relaxing the crystal took 24 steps in PET-MAD, 17 steps in PET-OMATPES (from PET-MAD's result), 29 steps in PET-OMat and 30 steps in MACE-MPA-0."]}, "run_times": {"this_calculation": ["The learned potentials MACE-MPA-0, PET-MAD, PET-OMat and PET-OMATPES, relaxation in each, 14 runs: from 23 s (2 atoms) to 1.9 min (32 atoms) on 4 vCPUs, summing to 13 min."]}}